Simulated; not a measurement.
{"step": "Al–O + H₂ → Al–H + H–O", "site": "one of the stack's own Al–O bonds", "place": "0.8 Å into the amorphous Al₂O₃ from interface 2, amorphous InGaZnO₄ over amorphous Al₂O₃", "stack": "amorphous Al₂O₃ on amorphous InGaZnO₄", "series": ["the step X–Y + H₂ → X–H + H–Y (X and Y are the bond's own atoms), at the bonds of one interface in a stack of amorphous Al₂O₃ on amorphous InGaZnO₄, at interface 2, amorphous InGaZnO₄ over amorphous Al₂O₃"], "model": "The clean cell has 270 atoms and is 11.0 × 11.0 Å in the plane. It repeats 14 Å of amorphous InGaZnO₄ and 11 Å of amorphous Al₂O₃, with no vacuum. The periodic stack has 14 Å of amorphous InGaZnO₄ and 11 Å of amorphous Al₂O₃, with two abrupt interfaces and no hydrogen. Both glasses were melted and quenched together, with walls to keep their cations from mixing, on the learned potential NEP89, and then annealed on the learned potential PET-MAD, while a restraint kept the layers from polarising along the normal. This one was chosen from 8 that r²SCAN relaxed, by their energies, gaps, built-in fields and odd coordinations. r²SCAN aged it by keeping whichever of 630 local disturbances lowered it, and relaxed its atoms and its period at a fixed area. The disorder of so small a cell leaves a built-in field of about 0.4 V/nm in the amorphous InGaZnO₄, in r²SCAN. It is one model of many possible local structures.", "method": "Plane-wave PAW DFT in our DFT code, with waves that fade out about a cutoff of 510 eV and end at 561, the one k-point (¼, ¼, ¼) and 0.01 eV of Gaussian smearing. A model of springs sketched routes for this step, with its possible partners and the sides from which they meet. PET-MAD and another learned potential followed those, and proposed 2 routes. The meta-GGA r²SCAN took a single point at each one's top, and relaxed the ends of each, with all atoms free in a fixed lattice. It ran a climbing-image nudged elastic band of five inner images on 1 of them. The screened hybrid HSE06 then relaxed that route's ends and band again. The values in the double range-separated hybrid HISS are single points on HSE06's structures. The values in r²SCAN+rVV10 and the GGA RPBE are single points on r²SCAN's structures. The periodic images of each stage's fitted dipole are removed by this study's own model of layered dielectrics. Every functional's start, top and end were solved with a search for lower electronic states. This is one step at one site of one model, and another mechanism can be lower. The energies have no vibrations, tunnelling or temperature.", "known_errors": "Against 10 measured activation energies of H₂'s reaction with dangling bonds and of the H's loss, with zero-point terms, HSE06 was 0.35 eV off on average (16% of their size). That missed our marks, but beat predicting no change between like cases. The others' mean misses were: HISS 0.36 eV (17%), r²SCAN 0.39 eV (18%). At the Si and Ge of a channel, its barriers counted from H₂ in the gas were on average 0.33 eV too low (21%), and its energies to free an H atom 0.48 eV too high (18%). Some of the measured barriers count from H₂ dissolved in the oxide, which could move that first error by 0.1 eV (6%) either way. Those are all in Si, SiGe, SiC or SiO₂, and no other material's, passivant's or step's energy was checked. In 162 cases drawn at random, a wider search from another seed found a top over 0.1 eV lower in r²SCAN for 11, by up to 1.05 eV (65% of its barrier). In 124 cases, VASP's r²SCAN barrier on the same structures differed by 0.01 eV on average (0.9%).", "notes": ["In HSE06 the end lies under 0.03 eV below the top, and so is hardly a minimum.", "In r²SCAN the program warned that the band's barrier is doubtful.", "In r²SCAN no point of the path is higher than its end, which stands for the top.", "The two paths differ in whether In37–O218 and Al187–O249 change, so some of the functionals' spread may come from that."], "conventions": "The reaction energy is the end's less the start's. Each is this route's own local minimum, with the reactants or the products side by side, and their lowest form can lie well under it. Atoms keep their numbers in the clean stack, but for added ones and the site's own H, which follow those, and z runs across the layers. Each near atom is given in one periodic image, so a bond may cross the cell's edge. An IAO charge is an atom's charge in our DFT code's intrinsic atomic orbitals.", "bonds_in_HSE06": {"broken": ["In37–O218", "O99–Al155", "H271–H272"], "formed": ["In37–O100", "O99–H272", "Al155–H271"]}, "barrier_eV": {"HSE06": 0.57, "HISS": 0.69, "r²SCAN": 0.56, "r²SCAN+rVV10": 0.56, "RPBE": 0.48}, "reverse_barrier_eV": {"HSE06": 0.03, "HISS": 0.03, "r²SCAN": 0.0, "r²SCAN+rVV10": 0.0, "RPBE": 0.0}, "reaction_energy_eV": {"HSE06": 0.54, "HISS": 0.66, "r²SCAN": 0.56, "r²SCAN+rVV10": 0.56, "RPBE": 0.48}, "eV over the neutral site alone and H₂ in the gas": {"start": {"HSE06": 0.77, "HISS": 0.7, "r²SCAN": 0.69, "r²SCAN+rVV10": 0.57, "RPBE": 1.21}, "top": {"HSE06": 1.34, "HISS": 1.39, "r²SCAN": 1.25, "r²SCAN+rVV10": 1.13, "RPBE": 1.69}, "end": {"HSE06": 1.31, "HISS": 1.36, "r²SCAN": 1.25, "r²SCAN+rVV10": 1.13, "RPBE": 1.69}}, "agreement_of_the_functionals": {"spread_of_the_barrier": "0.21 eV, or 37% of HSE06's barrier", "all_give_the_reaction_energy_one_sign": true}, "paths": {"HSE06": {"distance_along_it_angstrom": [0.0, 0.53, 1.1, 1.58, 2.09, 2.64, 2.92], "uncorrected_energy_eV": [0.0, 0.05, 0.15, 0.22, 0.37, 0.58, 0.55], "lengths_angstrom": {"In37–O100": [2.92, 2.72, 2.6, 2.55, 2.5, 2.46, 2.45], "In37–O218": [2.43, 2.55, 2.64, 2.7, 2.75, 2.79, 2.81], "O99–Al155": [2.03, 2.16, 2.6, 2.83, 2.98, 2.96, 3.01], "O99–H272": [2.23, 2.07, 1.98, 1.86, 1.65, 1.2, 1.05], "Al155–H271": [2.7, 2.5, 2.44, 2.24, 2.0, 1.77, 1.72], "H271–H272": [0.76, 0.76, 0.76, 0.76, 0.78, 0.98, 1.17]}}, "r²SCAN": {"distance_along_it_angstrom": [0.0, 0.43, 0.92, 1.42, 1.8, 2.32, 2.73], "uncorrected_energy_eV": [0.0, 0.03, 0.12, 0.19, 0.28, 0.48, 0.58], "lengths_angstrom": {"In37–O100": [2.8, 2.64, 2.59, 2.54, 2.52, 2.5, 2.48], "O99–Al155": [2.03, 2.12, 2.49, 2.82, 2.95, 3.02, 3.01], "O99–H272": [2.2, 2.09, 2.01, 1.9, 1.76, 1.47, 1.11], "Al155–H271": [2.67, 2.51, 2.4, 2.27, 2.1, 1.87, 1.72], "Al187–O249": [2.49, 2.43, 2.33, 2.24, 2.18, 2.17, 2.18], "H271–H272": [0.76, 0.76, 0.76, 0.76, 0.77, 0.83, 1.08]}}}, "hydrogen's_vibrations_in_r²SCAN": {"moving_atoms_with_all_others_held": ["H271", "H272"], "harmonic_modes_per_cm": {"start": [330, 503, 733, 804, 867, 4072], "top": [694, 1001, 1128, 1427, 1587, 1653], "end": [694, 1001, 1128, 1427, 1587, 1653], "H₂ in the gas": [4437]}, "zero_point_energy_to_add_eV": {"barrier": {"H": 0.011, "D": 0.008}, "top_over_H₂_in_the_gas": {"H": 0.19, "D": 0.13}, "reverse_barrier": {"H": 0.0, "D": 0.0}, "reaction_energy": {"H": 0.011, "D": 0.008}}}, "rates": {"about": "Estimates as (kT/h) exp(−barrier/kT), with any zero-point term above, and with no entropy or tunnelling. They are for atoms that already lie as at that end, so the supply of a reactant isn't in them. A barrier under 0.15 eV has none, nor has a path with no top between its ends, or an end that is held or that lies over a dip. The isotope ratio is from the harmonic partition functions of the modes above. An error of 0.1 eV is a factor of 18 at 125 °C, and of 6 at 400 °C.", "forward at 125 °C": {"log10_per_second": {"HSE06": 5.6, "HISS": 4.0}, "spread_in_decades": 1.6}, "forward at 400 °C": {"log10_per_second": {"HSE06": 8.8, "HISS": 7.9}, "spread_in_decades": 0.9}}, "electrons_in_HSE06": {"gap of amorphous InGaZnO₄, eV": 2.62, "start": {"iao_charges": {"H271": 0.09, "H272": -0.06, "O99": -0.88, "Al155": 1.22}}, "top": {"iao_charges": {"H271": -0.21, "H272": 0.24, "O99": -0.86, "Al155": 1.14}, "localised orbitals over the valence edge of amorphous InGaZnO₄": [{"eV": 0.34, "spin": "both", "filling": 1.0, "largest_shares": {"O128": 0.27, "H271": 0.17, "O99": 0.11, "O93": 0.11}}]}, "end": {"iao_charges": {"H271": -0.27, "H272": 0.31, "O99": -0.81, "Al155": 1.09}, "localised orbitals over the valence edge of amorphous InGaZnO₄": [{"eV": 0.46, "spin": "both", "filling": 1.0, "largest_shares": {"H271": 0.28, "O128": 0.17, "O94": 0.08, "O99": 0.07}}]}}, "ends_in_HSE06": {"start": [{"atom": "H271", "bonds_angstrom": {"H272": 0.76}}, {"atom": "H272", "bonds_angstrom": {"H271": 0.76}}, {"atom": "O99", "bonds_angstrom": {"Al187": 1.79, "Al152": 1.891, "Al155": 2.027}, "bond_angles_degrees": [106.8, 124.7, 125.7]}, {"atom": "Al155", "bonds_angstrom": {"O120": 1.803, "O252": 1.822, "O94": 1.866, "O88": 1.898, "O99": 2.027}}], "end": [{"atom": "H271", "bonds_angstrom": {"Al155": 1.718}}, {"atom": "H272", "bonds_angstrom": {"O99": 1.051}}, {"atom": "O99", "bonds_angstrom": {"H272": 1.051, "Al187": 1.762, "Al152": 1.862}, "bond_angles_degrees": [98.5, 115.1, 146.3]}, {"atom": "Al155", "bonds_angstrom": {"H271": 1.718, "O120": 1.792, "O88": 1.829, "O252": 1.845, "O94": 1.879}}]}, "near_atoms_in_HSE06_angstrom": {"start": {"H272": [-0.87, -0.13, 1.15], "H271": [-0.9, 0.43, 1.66], "O99": [0.13, 0.05, -0.84], "Al155": [1.57, 0.22, 0.57], "Al187": [-1.17, 1.24, -1.13], "O94": [1.38, -1.6, 0.95], "Al152": [0.74, -1.24, -2.08], "O252": [1.65, 2.04, 0.41], "O92": [-2.38, 1.53, 0.16], "In28": [-0.46, -2.46, 1.85], "O97": [-0.55, 3.06, -0.78], "O114": [-2.29, -2.07, 0.99], "O124": [2.15, -0.03, -2.43], "Zn46": [-3.07, -0.33, 1.27], "O128": [-0.82, 2.21, 2.32], "O88": [1.53, 0.43, 2.46], "O267": [-0.81, -2.42, -1.96], "O120": [3.28, 0.03, 0.03], "O249": [-2.87, -0.37, -1.96], "Zn51": [1.1, 2.36, 2.35], "O77": [-0.94, -1.15, 3.49], "Ga9": [-1.59, 3.25, 0.97], "O251": [-1.61, 1.87, -2.74], "Al173": [3.6, 0.36, -1.63], "Ga15": [0.61, -0.26, 3.89], "O201": [0.57, -1.11, -3.87], "Zn49": [2.62, -1.87, 2.51], "Zn55": [4.73, 0.03, 1.38], "O100": [0.26, 0.99, 5.17], "In37": [0.12, -0.11, 7.87], "O218": [1.05, 0.48, 10.03]}, "top, those over 0.1 Å from the start": {"H272": [0.0, 0.0, 0.0], "H271": [0.07, 0.2, 0.96], "O99": [-0.18, -0.08, -1.18], "Al155": [1.84, 0.25, 0.96], "Al187": [-1.42, 1.14, -1.29], "O94": [1.56, -1.59, 1.06], "Al152": [0.72, -1.32, -2.18], "O252": [1.75, 2.01, 0.49], "In28": [-0.39, -2.38, 1.83], "Zn46": [-2.99, -0.26, 1.29], "O88": [1.79, 0.55, 2.76], "O267": [-0.82, -2.51, -2.05], "O120": [3.38, 0.03, 0.09], "O77": [-0.91, -1.0, 3.37], "O251": [-1.71, 1.94, -2.84], "O201": [0.61, -1.18, -3.95], "Zn49": [2.68, -2.08, 2.66], "Zn55": [4.85, -0.04, 1.44], "O100": [0.22, 0.92, 5.32], "In37": [0.05, -0.02, 7.58], "O218": [1.09, 0.54, 10.11]}, "end, those over 0.1 Å from the start": {"H272": [-0.01, -0.07, -0.21], "H271": [0.1, 0.17, 0.93], "O99": [-0.2, -0.08, -1.24], "Al155": [1.81, 0.25, 0.97], "Al187": [-1.41, 1.21, -1.28], "O94": [1.59, -1.61, 1.07], "Al152": [0.73, -1.36, -2.22], "O252": [1.77, 2.04, 0.5], "In28": [-0.38, -2.36, 1.82], "O114": [-2.22, -2.0, 0.96], "Zn46": [-2.98, -0.26, 1.29], "O88": [1.81, 0.56, 2.78], "O267": [-0.81, -2.51, -2.06], "O120": [3.36, 0.04, 0.1], "O77": [-0.9, -0.99, 3.38], "O251": [-1.71, 1.95, -2.85], "O201": [0.62, -1.2, -3.98], "Zn49": [2.69, -2.09, 2.66], "Zn55": [4.84, -0.04, 1.43], "O100": [0.22, 0.92, 5.32], "In37": [0.05, -0.02, 7.58], "O218": [1.09, 0.55, 10.12]}}, "run_times": ["r²SCAN relaxation in our DFT code (270 atoms): 71 s on 16 vCPUs (AMD EPYC).", "r²SCAN single point with a search for lower states in our DFT code, 3 runs (270 to 272 atoms): 134 to 330 s each on 16 vCPUs (AMD EPYC, Intel Xeon).", "sketches of the reaction's routes from a model of springs: 3 s on 2 vCPUs (AMD EPYC).", "searches for saddles and their ends with a learned potential, and not DFT (272 atoms): 17 s on one shared H100.", "r²SCAN single point in our DFT code, 2 runs (272 atoms): 45 to 124 s each on 16 vCPUs (AMD EPYC, Intel Xeon).", "r²SCAN relaxation of a reaction's end in our DFT code, 4 runs (272 atoms): 125 to 476 s each on 16 vCPUs (AMD EPYC, Intel Xeon).", "search of the reaction's routes with the learned potential PET-MAD (272 atoms): 1,752 s on 16 vCPUs (AMD EPYC).", "r²SCAN elastic band in our DFT code (272 atoms): 1,103 s on 16 vCPUs (Intel Xeon).", "HSE06 relaxation in our DFT code (270 atoms): 19 s on one H200.", "HSE06 single point with a search for lower states in our DFT code, 4 runs (270 to 272 atoms): 34 to 42 s each on one H200.", "HSE06 relaxation of a reaction's end in our DFT code, 2 runs (272 atoms): 15 to 17 s each on one H200.", "HSE06 elastic band in our DFT code (272 atoms): 117 s on one H200.", "HISS single point with a search for lower states in our DFT code, 3 runs (272 atoms): 57 to 87 s each on one H200.", "HISS single point with a search for lower states in our DFT code (270 atoms): 63 s on one H100.", "RPBE single point with a search for lower states in our DFT code, 3 runs (270 to 272 atoms): 80 to 101 s each on 16 vCPUs (AMD EPYC).", "r²SCAN+rVV10 single point with a search for lower states in our DFT code, 3 runs (270 to 272 atoms): 106 to 273 s each on 16 vCPUs (AMD EPYC, Intel Xeon).", "r²SCAN displacements of hydrogen in our DFT code, 2 runs (272 atoms): 355 to 921 s each on 16 vCPUs (AMD EPYC, Intel Xeon)."]}